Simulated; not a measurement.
{"formula": "AuTaF6", "space_group": "R-3", "property": "effective masses", "method": {"name": "r²SCAN without spin–orbit coupling or phonons, as the bare bands' conductivity masses, averaged over each edge's carriers at 300 K", "program": "The DFT code and BoltzTraP2 26.3.1", "known_error": "We have no test on bands as narrow as its holes', whose masses depend strongly on the functional, and whose real carriers often hop as small polarons, while in our tests the electrons' masses of 12 semiconductors were 8% off HSE06's."}, "notes": ["A carrier's mass is the harmonic mean over directions.", "The distance to the next band is the least at one k-point, among the states within 0.1 eV of the edge.", "Spin–orbit coupling on its heavy atoms can change the masses markedly.", "Coordinates of k are in the reciprocal axes of the conventional cell.", "The remaining notes are on the crystal's structure and ground state.", "In our tests on compounds of Rh, Ir, Pd, Pt or Au with oxygen or a halogen, the gap in r²SCAN was typically 30 to 50% narrower than HSE06's, which may itself be too wide.", "With spin–orbit coupling a gap in r²SCAN is usually too narrow, so it needn't be nearer the real one than the gap without."], "caution": "The crystal's structure or ground state is in some doubt; see the notes after the results.", "structure": {"cell": {"a": 5.107, "c": 17.335}, "sites": [["Au", "3a", 0, 0, 0], ["Ta", "3b", 0, 0, 0.5], ["F", "18f", 0.0084, 0.3076, 0.5644]], "relaxed_in": "r²SCAN", "starting_structure": "a calculated one from the Alexandria database"}, "values": {"electron_mass_mₑ": 0.89, "electron_masses_by_direction_mₑ": {"in the ab plane": 1.0, "along c": 0.74}, "electron_density_of_states_mass_mₑ": 0.88, "effective_density_of_conduction_states_at_300_K_per_cm3": 2.1e+19, "conduction_bottom_at": "Γ", "distance_to_the_next_conduction_band_eV": 1.56, "hole_mass_mₑ": 5.1, "hole_masses_by_direction_mₑ": {"in the ab plane": 6.4, "along c": 3.7}, "hole_density_of_states_mass_mₑ": 16, "effective_density_of_valence_states_at_300_K_per_cm3": 1.6e+21, "valence_top_at": "zone-boundary point k = (0.5, 0, 0.5)", "distance_to_the_next_valence_band_eV": 0.0}, "ground_state": {"method": "r²SCAN", "program": "dft", "energy_above_hull_meV_per_atom": 104, "magnetic_order": "none"}, "notes_on_the_results": {"notes": ["The remaining notes are on the crystal's structure and ground state.", "Another structure of this formula, one built by analogy with a form of AgTaF₆, in space group P4_2/mcm, lies 6 meV per atom below the crystal."]}, "run_times": {"this_property": ["r²SCAN single point with band energies, 2 runs (8 atoms, 81 k-points): 9 s (bands at 88 k-points) and 11 s (bands at 78 k-points) on 4 vCPUs (AMD EPYC).", "r²SCAN single point with band energies, 3 runs (8 atoms, 81 k-points): from 8 s to 9 s (both of those: bands at 320 k-points) on 16 vCPUs (AMD EPYC), summing to 26 s.", "BoltzTraP2, band interpolation and Boltzmann transport (8 atoms, 3 bands, 426 irreducible k-points): 7 s on 4 vCPUs (AMD EPYC).", "Together these used 8.7 vCPU-minutes."]}}